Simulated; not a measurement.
{"formula": "Li5HF4", "space_group": "R-3m", "property": "spin–orbit splittings at the band edges", "method": {"name": "r²SCAN with spin–orbit coupling", "program": "dft", "known_error": "In our tests on 11 semiconductors with no atom heavier than tellurium, r²SCAN's split-off energies were typically 5% under the measured ones (in Carrier and Wei, arXiv:cond-mat/0403409), while its gaps are usually too narrow, and its spin splittings have had only one test against measurement (Sakano et al., arXiv:1205.3005)."}, "notes": ["The bands, and so the gap, were made self-consistent with spin–orbit coupling, with no atom moved.", "The crystal has an inversion, which with time reversal keeps every level twofold, so no band's spins are split.", "Coordinates of k are in the reciprocal axes of the conventional cell.", "The remaining notes are on the crystal's structure and ground state.", "The gap in r²SCAN is typically 20 to 30% too narrow, by our tests."], "values": {"r²SCAN_gap_without_the_coupling_eV": 5.96, "r²SCAN_gap_with_the_coupling_eV": 5.96, "valence_top_at": "near k = (0.33, 0.33, 0)", "conduction_bottom_at": "zone-boundary point k = (0, 0.5, 1)", "valence_spin_splitting_meV": 0, "valence_spin_splitting_coefficient_α_eV_Å": 0, "conduction_spin_splitting_meV": 0, "conduction_spin_splitting_coefficient_α_eV_Å": 0}, "structure": {"cell": {"a": 2.823, "c": 34.691}, "sites": [["Li", "3a", 0, 0, 0], ["Li", "6c", 0, 0, 0.2006], ["Li", "6c", 0, 0, 0.3997], ["H", "3b", 0, 0, 0.5], ["F", "6c", 0, 0, 0.0996], ["F", "6c", 0, 0, 0.3001]], "relaxed_in": "r²SCAN", "starting_structure": "a calculated one from the Alexandria database"}, "ground_state": {"method": "r²SCAN", "program": "dft", "energy_above_hull_meV_per_atom": 7, "magnetic_order": "none"}, "notes_on_the_results": {"notes": ["Without the coupling, neither edge is a threefold level that lies clear of the other bands, so no split-off energy is given."]}, "run_times": {"this_property": ["r²SCAN+SOC single point with band energies (10 atoms, 128 k-points, with a search for the band edges over many further k-points): 3 s on 16 vCPUs (Intel Xeon)."]}}